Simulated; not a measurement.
{"title": "GeH₄(g) → GeH₃* + H*, at the two atoms of one dimer (bare Si and bare Si) on Si(001)-2×1, with one P atom just under the site", "sort": "dissociative adsorption", "process": "epitaxy on Si from the vapour, or its doping, pretreatment or contamination", "equation": "GeH₄(g) → GeH₃* + H*", "surface": "Si(001)-2×1, with one P atom just under the site: rows of dimers, eight to a cell. It is clean. The site is the two atoms of one dimer (Si and Si), which are bare. In the equation, * marks a group on the surface.", "molecules": ["germane"], "series": [{"series": "dissociative adsorption, as a guest atom changes (reaction: GeH₄(g) → GeH₃* + H*; crystal: Si; face: (001)-2×1; cover of the other sites: none; at the two atoms of one dimer (bare Si and bare Si))", "what_changes": "a guest atom", "here": "with one P atom just under the site"}, {"series": "dissociative adsorption, as the reaction changes (crystal: Si; face: (001)-2×1; cover of the other sites: none; a guest atom: with one P atom just under the site; at the two atoms of one dimer (bare Si and bare Si))", "what_changes": "the reaction", "here": "GeH₄(g) → GeH₃* + H*"}], "method": {"slab": "The slab has 7 atomic layers, and was built at the bulk's r²SCAN+rVV10 lattice constants. Its lowest two layers are held, as is the underside's ending of H. The top's reconstruction and cover were chosen, and weren't tested against others. For this record DFT relaxed all but the 64 held atoms of the slab's 144 (Si₁₁₁PH₃₂), in a periodic cell of 15.37 by 15.37 Å at 90° (2.36 nm²) that is 25 Å high.", "dft": "Plane-wave PAW DFT in our DFT code, with a cutoff of 510 eV (around which the plane waves fade out), the single k-point (0.25, 0.25), Gaussian smearing of 0.02 eV and a dipole correction. Each gas is one molecule in a box, at the same cutoff. Structures were converged on r²SCAN+rVV10's own forces, to 0.03 eV/Å unless a doubt says otherwise, by our optimiser, in which a learned potential only chooses the next point. Each energy is then a single point with a search for lower electronic states, magnetic ones included. The values in HSE06-D3(BJ), rev-vdW-DF2 and RPBE are such single points on r²SCAN+rVV10's structures, and not those methods' own minima or saddles. RPBE has no dispersion term, so can put a state that dispersion binds, as it does a large adsorbed molecule, far too high.", "search": "Paths were searched with the potential PET-MAD (PET-MAD-S 1.6, learned from r²SCAN without spin), with D3(BJ) added. From 2 choices of reacting atoms it relaxed 196 poses with the bonds half made, tried to climb from 8 of them to saddles, and drove the bonds from 20 other starts, and found 10 paths, repeats included. Some of those tries were on this slab with its other bare atoms of group IV capped by H, since the potential can let them catch the fragments. A saddle from there was only a first guess on the bare slab. 2 of the lowest paths were then tried in DFT. The record gives one that runs downhill from the gas if there is one, and otherwise the lowest, preferring those without side reactions. Each saddle has a negative curvature in DFT, and was followed down on both sides. A lower path, or another reaction altogether, may exist. Any barrier between the gas and the path's start wasn't searched for in DFT.", "zero_point_terms": "They are harmonic, from the vibrations of 11 atoms at and around the reacting bonds, with all the others held. Each is for r²SCAN+rVV10's own states, and needn't suit a method whose value is between others."}, "known_errors": ["This sort of step missed our check against measurements. Against 3 measured activation energies of hydrides' and HCl's sticking on Si(001) and Ge(001), with zero-point terms added and the lowest of our mechanisms for each, r²SCAN+rVV10 was off by 0.33 eV on average (98% of their mean size), and too low in each. On the same structures the error was 0.26 eV (77%) in HSE06-D3(BJ), 0.21 eV (62%) in rev-vdW-DF2, 0.19 eV (57%) in RPBE. An apparent activation energy of sticking is only a rough measure of the saddle's energy from the gas.", "In 94 random steps of this kind, a second search with two to four times the tries found a path more than 0.1 eV lower, or one with no barrier, in 6, where barriers averaged 1.0 eV. Six slower ones hadn't ended, and neither search can find a mechanism that wasn't among its routes.", "On our structures, mostly of non-metals, VASP's single points repeated 133 of r²SCAN+rVV10's barriers to 0.008 eV on average (1% of their mean size), and 159 reaction energies to 0.012 eV (1%). A finer k-mesh moved such values by under 0.01 eV on average (under 1%), and by 0.17 eV at most.", "Energies are electronic ones, extrapolated to no smearing, with no zero-point, thermal or entropy terms and no spin–orbit coupling. They hold for this slab and coverage, and the slab's size wasn't varied for this case."], "reacting_bonds": {"site_and_mechanism": "GeH₃ goes to a surface Si atom and H to the other", "bonds_to_form": ["Ge145–Si12", "H146–Si11"], "bonds_to_break": ["Ge145–H146"]}, "outcome": "One saddle was found on the path.", "values": [{"quantity": "barrier", "definition": "The energy of the saddle less that of the path's start.", "eV": {"r²SCAN+rVV10": 0.31, "HSE06-D3(BJ)": 0.29, "rev-vdW-DF2": 0.35, "RPBE": 0.35}, "agreement": "The slab's 3 methods with dispersion span 0.06 eV, or 19% of r²SCAN+rVV10's value.", "zero_point_term_to_add_eV": {"r²SCAN+rVV10": -0.02}}, {"quantity": "saddle's energy from the gas", "definition": "The energy of the saddle less that of the reactants apart. It's negative where the saddle lies below the gas's level.", "eV": {"r²SCAN+rVV10": -0.11, "HSE06-D3(BJ)": -0.24, "rev-vdW-DF2": 0.01, "RPBE": 0.38}, "agreement": "The slab's 3 methods with dispersion lie on both sides of zero, and span 0.25 eV, or 227% of r²SCAN+rVV10's value. RPBE, without dispersion, has the opposite sign to r²SCAN+rVV10.", "zero_point_term_to_add_eV": {"r²SCAN+rVV10": 0.01}}, {"quantity": "reverse barrier", "definition": "The energy of the saddle less that of the path's end.", "eV": {"r²SCAN+rVV10": 2.36, "HSE06-D3(BJ)": 2.32, "rev-vdW-DF2": 2.19, "RPBE": 2.2}, "agreement": "The slab's 3 methods with dispersion span 0.17 eV, or 7% of r²SCAN+rVV10's value.", "zero_point_term_to_add_eV": {"r²SCAN+rVV10": -0.05}}, {"quantity": "adsorption energy", "definition": "The energy of the path's start less that of the reactants apart. It's negative where the gas binds, before it reacts. Only places near the reacting sites were searched.", "eV": {"r²SCAN+rVV10": -0.42, "HSE06-D3(BJ)": -0.54, "rev-vdW-DF2": -0.35, "RPBE": 0.03}, "agreement": "The slab's 3 methods with dispersion agree on the sign, and span 0.19 eV, or 45% of r²SCAN+rVV10's value.", "zero_point_term_to_add_eV": {"r²SCAN+rVV10": 0.02}}, {"quantity": "reaction energy", "definition": "The energy of the path's end less that of the reactants apart. It's negative where the step releases energy. The product is the minimum in which this path ends, and may not be the lowest.", "eV": {"r²SCAN+rVV10": -2.47, "HSE06-D3(BJ)": -2.57, "rev-vdW-DF2": -2.18, "RPBE": -1.82}, "agreement": "The slab's 3 methods with dispersion agree on the sign, and span 0.39 eV, or 16% of r²SCAN+rVV10's value. RPBE, without dispersion, has the same sign as r²SCAN+rVV10.", "zero_point_term_to_add_eV": {"r²SCAN+rVV10": 0.06}}], "rate_constants": {"about": "log₁₀ of rates in s⁻¹ over one saddle at one site, by harmonic transition-state theory. Each takes its method's energies, and r²SCAN+rVV10's quantum vibrations of the atoms that the zero-point terms cover, with those under 50 cm⁻¹ raised to that. The spread is that of the methods with dispersion. It isn't the whole error, since tunnelling, other paths, anharmonic motion and the other atoms' entropy are left out. None is given where a barrier is too low for the theory, or from a molecule that the method binds by under 3kT. They haven't been checked against measurements, and aren't rates of growth or etching.", "tables": [{"of": "From the gas over the saddle. It's for a free site and an ideal gas at 1 Torr, and holds while adsorbed molecules mostly desorb again. None is given where they would mostly fill the site.", "rates": [{"celsius": 400, "log10_per_second": {"r²SCAN+rVV10": 3.1, "HSE06-D3(BJ)": 4.1, "rev-vdW-DF2": 2.2, "RPBE": -0.6}, "spread_in_decades": 1.9}, {"celsius": 600, "log10_per_second": {"r²SCAN+rVV10": 3.1, "HSE06-D3(BJ)": 3.9, "rev-vdW-DF2": 2.4, "RPBE": 0.2}, "spread_in_decades": 1.5}, {"celsius": 800, "log10_per_second": {"r²SCAN+rVV10": 3.1, "HSE06-D3(BJ)": 3.7, "rev-vdW-DF2": 2.6, "RPBE": 0.8}, "spread_in_decades": 1.1}, {"celsius": 1000, "log10_per_second": {"r²SCAN+rVV10": 3.2, "HSE06-D3(BJ)": 3.7, "rev-vdW-DF2": 2.7, "RPBE": 1.2}, "spread_in_decades": 1.0}]}, {"of": "From the path's start over the saddle. The molecule can desorb instead, so this doesn't rank gases by how readily they react.", "rates": [{"celsius": 400, "log10_per_second": {"r²SCAN+rVV10": 10.0, "HSE06-D3(BJ)": 10.1, "rev-vdW-DF2": 9.6, "RPBE": null}, "spread_in_decades": 0.5}, {"celsius": 600, "log10_per_second": {"r²SCAN+rVV10": 10.5, "HSE06-D3(BJ)": 10.6, "rev-vdW-DF2": 10.2, "RPBE": null}, "spread_in_decades": 0.4}, {"celsius": 800, "log10_per_second": {"r²SCAN+rVV10": 10.8, "HSE06-D3(BJ)": 10.9, "rev-vdW-DF2": 10.6, "RPBE": null}, "spread_in_decades": 0.3}, {"celsius": 1000, "log10_per_second": {"r²SCAN+rVV10": 11.0, "HSE06-D3(BJ)": 11.1, "rev-vdW-DF2": null, "RPBE": null}}]}, {"of": "Backwards from the path's end over the saddle.", "rates": [{"celsius": 400, "log10_per_second": {"r²SCAN+rVV10": -4.6, "HSE06-D3(BJ)": -4.3, "rev-vdW-DF2": -3.3, "RPBE": -3.4}, "spread_in_decades": 1.3}, {"celsius": 600, "log10_per_second": {"r²SCAN+rVV10": -0.6, "HSE06-D3(BJ)": -0.4, "rev-vdW-DF2": 0.4, "RPBE": 0.3}, "spread_in_decades": 1.0}, {"celsius": 800, "log10_per_second": {"r²SCAN+rVV10": 2.0, "HSE06-D3(BJ)": 2.1, "rev-vdW-DF2": 2.8, "RPBE": 2.7}, "spread_in_decades": 0.8}, {"celsius": 1000, "log10_per_second": {"r²SCAN+rVV10": 3.7, "HSE06-D3(BJ)": 3.8, "rev-vdW-DF2": 4.4, "RPBE": 4.3}, "spread_in_decades": 0.7}]}]}, "notes": ["HSE06-D3(BJ)'s values are less sure, since the program warned of the surface before the step, the path's start, the saddle and the path's end (dispersion reference change, gap may close)."], "states": {"about": "All of these are r²SCAN+rVV10's, unless a key names another method. An atom's number is its place in the cell, and a bonded neighbour is any atom within about 1.3 times the sum of the covalent radii, which at a saddle can be a mere contact. Energies count from the surface before the step, with any arriving gas far away. An imaginary wavenumber is from DFT's curvature along a direction that the optimiser's model gave, so its size is a lower limit. Stiff vibrations are the harmonic ones above 1300 cm⁻¹, of the atoms around the reacting bonds alone. Bader's charges are left out where their basins were doubtful, and on a slab with covalent bonds between like atoms, where their signs can mislead. Löwdin's are on another scale, and are too positive by the electrons that their orbitals miss, as their mean shows. Atoms' moments are Hirshfeld's. A slab's gap and edges are those of the whole thin slab at its k-points, surface states and underside included, so they aren't the material's own. Those points omit Γ, so they can overstate even the slab's gap, and serve only to compare states. Where a molecule has no bound empty level, its LUMO is a state of its box. The dipole is the whole cell's, and is positive where its positive end is on top.", "in_order": [{"state": "the surface before the step", "is": "a minimum", "bonded_neighbours_Å": {"Si11": "P23 2.28, Si27 2.31, Si12 2.33", "Si12": "Si11 2.33, Si24 2.39, Si28 2.40"}, "loewdin_charges_e": {"Si11": 0.25, "Si12": -0.12, "mean of all atoms": 0.04}, "moments_muB": {"cell": 1.0, "Si8": 0.21, "Si11": 0.15, "Si16": 0.11, "Si3": 0.11}, "gap_eV": {"r²SCAN+rVV10": 0.25, "HSE06-D3(BJ)": 0.4}, "band_edges_from_the_vacuum_eV": {"r²SCAN+rVV10": {"highest_filled": -5.0, "lowest_empty": -4.76}, "HSE06-D3(BJ)": {"highest_filled": -4.96, "lowest_empty": -4.56}}, "dipole_e_Å": -0.38}, {"state": "the arriving gas", "is": "a molecule of GeH₄", "lengths_Å": {"Ge145–H146": 1.52}, "stiff_vibrations_per_cm": [2165, 2175, 2176, 2176], "bonded_neighbours_Å": {"Ge145": "H146 1.52, H149 1.52, H148 1.52, H147 1.52", "H146": "Ge145 1.52"}, "loewdin_charges_e": {"Ge145": 0.39, "H146": -0.04, "mean of all atoms": 0.04}, "homo_lumo_gap_eV": {"r²SCAN+rVV10": 8.5, "HSE06-D3(BJ)": 8.66}}, {"state": "the path's start", "is": "a minimum", "energy_eV": -0.42, "lengths_Å": {"Ge145–Si12": 4.02, "H146–Si11": 1.78, "Ge145–H146": 1.61}, "stiff_vibrations_per_cm": [1767, 2171, 2199, 2226], "bonded_neighbours_Å": {"Si11": "H146 1.78, P23 2.30, Si27 2.35, Si12 2.37", "Si12": "Si11 2.37, Si24 2.39, Si28 2.40", "Ge145": "H148 1.51, H147 1.52, H149 1.52, H146 1.61", "H146": "Ge145 1.61, Si11 1.78"}, "loewdin_charges_e": {"Si11": 0.31, "Si12": -0.18, "Ge145": 0.51, "H146": -0.09, "mean of all atoms": 0.04}, "moments_muB": {"cell": 1.0, "Si8": 0.48}, "gap_eV": {"r²SCAN+rVV10": 0.26, "HSE06-D3(BJ)": 0.5}, "dipole_e_Å": 0.04}, {"state": "the saddle", "is": "a saddle", "energy_eV": -0.11, "lengths_Å": {"Ge145–Si12": 3.04, "H146–Si11": 1.59, "Ge145–H146": 1.84}, "angles_deg": {"H146–Ge145–Si12": 74, "Ge145–H146–Si11": 120}, "imaginary_wavenumber_per_cm": 265, "stiff_vibrations_per_cm": [1716, 2102, 2155, 2199], "bonded_neighbours_Å": {"Si11": "H146 1.59, P23 2.31, Si27 2.37, Si12 2.38, Ge145 2.98", "Si12": "Si24 2.37, Si11 2.38, Si28 2.38", "Ge145": "H149 1.51, H148 1.52, H147 1.53, H146 1.84, Si11 2.98", "H146": "Si11 1.59, Ge145 1.84"}, "loewdin_charges_e": {"Si11": 0.29, "Si12": -0.19, "Ge145": 0.51, "H146": -0.05, "mean of all atoms": 0.04}, "moments_muB": {"cell": 1.0, "Si8": 0.51}, "gap_eV": {"r²SCAN+rVV10": 0.28, "HSE06-D3(BJ)": 0.56}, "dipole_e_Å": 0.01}, {"state": "the path's end", "is": "a minimum", "energy_eV": -2.47, "lengths_Å": {"Ge145–Si12": 2.37, "H146–Si11": 1.49, "Ge145–H146": 3.98}, "stiff_vibrations_per_cm": [2115, 2135, 2147, 2171], "bonded_neighbours_Å": {"Si11": "H146 1.49, P23 2.31, Si27 2.37, Si12 2.41", "Si12": "Si24 2.35, Si28 2.36, Si11 2.41, Ge145 2.37", "Ge145": "H147 1.52, H149 1.53, H148 1.53, Si12 2.37", "H146": "Si11 1.49"}, "loewdin_charges_e": {"Si11": 0.25, "Si12": 0.04, "Ge145": 0.27, "H146": -0.04, "mean of all atoms": 0.04}, "moments_muB": {"cell": 1.0, "Si8": 0.54}, "gap_eV": {"r²SCAN+rVV10": 0.36, "HSE06-D3(BJ)": 0.66}, "dipole_e_Å": -0.29}]}, "structures": {"about": "Positions in Å of the reacting groups and the atoms that hold them, with the vacuum along +z. The slab is periodic in its plane, so two bonded atoms may be printed a cell apart. The minima and saddles are r²SCAN+rVV10's.", "the path's start": "Si11 8.62 7.67 14.58; Si12 10.89 7.65 15.26; P23 7.87 5.71 13.63; Si24 11.42 5.84 13.80; Si27 7.78 9.71 13.77; Si28 11.40 9.48 13.80; Ge145 7.68 7.05 17.62; H146 7.64 7.31 16.03; H147 6.36 6.38 17.91; H148 8.91 6.21 17.89; H149 7.79 8.47 18.14", "the saddle": "Si11 8.52 7.66 14.66; Si12 10.85 7.65 15.16; P23 7.85 5.70 13.63; Si24 11.41 5.80 13.79; Si27 7.78 9.72 13.76; Si28 11.42 9.52 13.79; Ge145 9.03 7.14 17.54; H146 7.91 7.42 16.10; H147 7.68 6.75 18.16; H148 9.99 5.97 17.67; H149 9.47 8.50 18.05", "the path's end": "Si11 8.35 7.64 14.87; Si12 10.75 7.65 14.97; P23 7.85 5.72 13.67; Si24 11.41 5.74 13.75; Si27 7.79 9.66 13.77; Si28 11.41 9.56 13.75; Ge145 11.59 7.65 17.19; H146 7.74 7.42 16.21; H147 11.01 6.48 17.98; H148 13.11 7.51 17.13; H149 11.24 8.96 17.89"}, "run_times": ["relaxations with the learned potential PET-MAD and D3(BJ) (144 atoms): 38 s on 8 vCPUs (Intel Xeon).", "r²SCAN+rVV10 relaxation in our DFT code, with the learned potential PET-MAD choosing the steps, 6 runs (144 to 149 atoms): 228 to 471 s each on 16 vCPUs (AMD EPYC).", "r²SCAN+rVV10 single point in our DFT code, with a search for lower electronic states, 9 runs (144 to 149 atoms): 238 to 655 s each on 16 vCPUs (AMD EPYC, Intel Xeon).", "search for the step's paths with the learned potential PET-MAD and D3(BJ), 2 runs (149 to 163 atoms): 1,294 to 2,753 s each on 16 vCPUs (AMD EPYC).", "r²SCAN+rVV10 relaxation of a molecule in our DFT code, with the learned potential PET-MAD choosing the steps (5 atoms): 18 s on 8 vCPUs (AMD EPYC).", "r²SCAN+rVV10 single point of a molecule in our DFT code, with a search for lower electronic states (5 atoms): 19 s on 8 vCPUs (AMD EPYC).", "r²SCAN+rVV10 search for saddles and their ends in our DFT code, with the learned potential PET-MAD choosing the steps (149 atoms): 2,007 s on 16 vCPUs (AMD EPYC).", "rev-vdW-DF2 single point of a molecule in our DFT code, with a search for lower electronic states (5 atoms): 11 s on 8 vCPUs (AMD EPYC).", "RPBE single point of a molecule in our DFT code, with a search for lower electronic states (5 atoms): 6 s on 8 vCPUs (AMD EPYC).", "HSE06-D3(BJ) single point of a molecule in our DFT code, with a search for lower electronic states (5 atoms): 16 s on 8 vCPUs (AMD EPYC).", "rev-vdW-DF2 single point in our DFT code, with a search for lower electronic states (144 atoms): 344 s on 16 vCPUs (Intel Xeon).", "RPBE single point in our DFT code, with a search for lower electronic states (144 atoms): 163 s on 16 vCPUs (AMD EPYC).", "HSE06-D3(BJ) single point in our DFT code, with a search for lower electronic states (144 atoms): 21 s on one H200.", "rev-vdW-DF2 single points on 3 structures in our DFT code, with a search for lower electronic states (149 atoms): 290 s on 16 vCPUs (AMD EPYC).", "RPBE single points on 3 structures in our DFT code, with a search for lower electronic states (149 atoms): 218 s on 16 vCPUs (AMD EPYC).", "HSE06-D3(BJ) single points on 3 structures in our DFT code, with a search for lower electronic states (149 atoms): 65 s on one H200.", "r²SCAN+rVV10 force constants by finite differences in our DFT code, 4 runs (144 to 149 atoms): 833 to 1,672 s each on 16 vCPUs (AMD EPYC).", "r²SCAN+rVV10 force constants by finite differences in our DFT code (5 atoms): 53 s on 8 vCPUs (AMD EPYC)."]}